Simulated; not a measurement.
{"formula": "Tl2FeRhO6", "space_group": "R3", "property": "Bader charges", "method": {"name": "r²SCAN+U (U = 2.5 eV on Fe), with Bader's analysis of the density", "program": "our DFT code", "known_error": "In our tests on over 100 crystals, our DFT code's and VASP's mean charges of an element differed by 0.01 e in the median, and by about 0.3 e at most, in perchlorates, where our DFT code's match a calculation with all the electrons."}, "notes": ["A Bader charge is not an oxidation state: in a salt it's usually smaller, and in an alloy it also counts how the atoms share the space.", "Our own script averages the atoms' charges, and gives any maximum of the density on a bond between two like atoms of a non-metal or metalloid to those atoms.", "Electrons between the atoms, as in an electride, count as an atom's unless the density has a maximum there.", "The values leave out spin–orbit coupling.", "The remaining notes are on the crystal's structure and ground state.", "r²SCAN+U can choose the wrong magnetic order, or give one to a crystal that really has none."], "caution": "The crystal's structure or ground state is in some doubt; see the notes after the results.", "values": {"mean_charges_e": {"Tl": 1.56, "Fe": 1.93, "Rh": 1.45, "O": -1.08}, "mean_basin_volumes_Å3": {"Tl": 15.7, "Fe": 7.6, "Rh": 11.3, "O": 11.2}}, "structure": {"cell": {"a": 5.485, "c": 13.512}, "sites": [["Tl", "3a", 0, 0, 0], ["Tl", "3a", 0, 0, 0.4935], ["Fe", "3a", 0, 0, 0.2331], ["Rh", "3a", 0, 0, 0.7282], ["O", "9b", 0.0652, 0.3439, 0.8058], ["O", "9b", 0.0656, 0.7212, 0.3062]], "relaxed_in": "r²SCAN+U (U = 2.5 eV on Fe)", "starting_structure": "a calculated one from the Alexandria database"}, "ground_state": {"method": "r²SCAN+U", "program": "our DFT code", "energy_above_hull_meV_per_atom": 62, "magnetic_order": "antiferromagnetic"}, "notes_on_the_results": {"notes": ["The remaining notes are on the crystal's structure and ground state.", "The crystal comes out as a metal with its U, which suits insulators: a U favours moments, and an order of charges or orbitals that would open a gap can be missed."]}, "run_times": {"this_property": ["Our DFT code, r²SCAN+U single point with Bader charges (20 atoms, 500 k-points, spin-polarised): 5.4 min on 16 vCPUs (Intel Xeon)."]}}